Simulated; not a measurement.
{"formula": "Pt2SnS6", "space_group": "C2/m", "property": "point defect", "of": {"defect": "Sn on S's site", "site": ["S", "4i", 0.3206, 0, 0.42]}, "method": {"name": "r²SCAN+rVV10 supercell at one k-point, searched from several starting structures in PBEsol, corrected for its size, and set against HSE06's band edges", "program": "VASP 6.6.1, with our DFT code for the band edges and the permittivity, and pydefect 0.10.1 for the correction"}, "notes": ["Charges from +4 to −2 were calculated, in a supercell of 54 atoms whose images lie 10.7 Å apart. There, at one mean-value k-point, away from Γ, VASP relaxed 24 defect structures with PBEsol, and then, with r²SCAN+rVV10, the best at each charge that the defect held. A relaxation stops, often at its first step in the second functional, once it is predicted to gain under 4 meV more in the first or 8 meV in the second, and that gain is counted. One that runs out of steps may have up to 50 meV left. The size correction (after Kumagai and Oba) uses a static permittivity of 6.4 to 16.0 by axis. Of three sites it is on the one that is lowest at a charge of −2, by 0.39 and 1.18 eV in PBEsol. Its other charges were started only there, and on another site its levels may differ.", "Each charge's spin was chosen at a k-point that splits degenerate levels, and in PBEsol unless another came close there, so a higher one may be the true one. Only the nearest neighbours are listed, so longer bonds may be left out.", "The remaining notes are on the crystal's structure and ground state.", "The gap in r²SCAN+rVV10 is typically 20 to 30% too narrow, by our tests."], "caution": "Some of these results are doubtful; see the notes after them.", "structure": {"cell": {"a": 11.417, "b": 3.579, "c": 9.937, "beta": 113.78}, "sites": [["Pt", "4i", 0.3312, 0, 0.6641], ["Sn", "2a", 0, 0, 0], ["S", "4i", 0.0165, 0, 0.2647], ["S", "4i", 0.3206, 0, 0.42], ["S", "4i", 0.3257, 0, 0.9016]], "relaxed_in": "r²SCAN+rVV10", "starting_structure": "a calculated one from the Alexandria database"}, "values": {"host_band_gap_eV": 1.93, "stable_charges": [1, 0, -1], "further_charges_may_be_stable": true, "transition_levels": [{"charges": "+1/0", "above_valence_band_eV": 0.66, "below_conduction_band_eV": 1.27}, {"charges": "0/-1", "above_valence_band_eV": 1.15, "below_conduction_band_eV": 0.78}], "formation_energy_with_fermi_level_at_valence_band_top_eV": {"+1": 1.43, "0": 2.08, "-1": 3.23}, "formation_energy_with_fermi_level_in_mid_gap_eV": 2.08, "growth_for_these_energies": {"favours_the_defect": "most", "chemical_potentials_from_elements_at_0_K_eV": {"Sn": -1.06, "S": -0.31}, "in_equilibrium_with": ["solid PtSn₂S₆ from our own calculations", "solid PtS from the Materials Project"]}, "opposite_growth": {"chemical_potentials_from_elements_at_0_K_eV": {"Sn": -1.72, "S": 0.0}, "in_equilibrium_with": ["elemental S", "solid PtS₂ from the Materials Project"], "adds_to_formation_energy_eV": 0.97}, "unpaired_electrons": {"+1": null, "0": null, "-1": 1}, "capture_of_a_carrier": {"charge_before": -1, "captures": "hole", "zero_phonon_line_eV": 1.15, "relaxation_energy_eV": 0.09, "mean_phonon_energy_meV": null, "huang_rhys_factor": null, "classical_barrier_to_nonradiative_capture_eV": null, "emission_peak_if_radiative_eV": 1.05, "emission_width_at_300_K_eV": 0.16}}, "ground_state": {"method": "r²SCAN+rVV10", "program": "our DFT code", "energy_above_hull_meV_per_atom": 0, "magnetic_order": "none"}, "notes_on_the_results": {"notes": ["Aligned by the mean electrostatic potential, HSE06's valence-band top lies 0.27 eV below r²SCAN+rVV10's, and its conduction-band bottom 0.26 eV above r²SCAN+rVV10's, whose gap is 1.40 eV with the supercell's settings. These values leave out spin–orbit coupling, which widens the ground state's gap by 0.02 eV. Unless it is said below, a deep level stays put while those edges move, so its depth changes by that edge's shift.", "At a charge of −1, with one unpaired electron and 48% of the atoms' spin on one Sn, one S and one Pt, it has 3 Pt at 2.62 to 2.65 Å, where S had 3 Pt at 2.39 Å, and lies 0.5 Å off the site. At a charge of 0, it has 3 Pt at 2.59 to 2.63 Å, where S had 3 Pt at 2.39 Å, and lies 0.4 Å off the site. At a charge of +1, with one unpaired electron and 58% of the atoms' spin on one S, one Pt and one Sn, it has 3 Pt at 2.75 to 3.10 Å and 5 S at 2.98 to 3.32 Å, where S had 3 Pt at 2.39 Å, and lies 0.8 Å off the site.", "At a charge of −1 the defect can capture a hole from the valence-band top, which frees 1.15 eV. The atoms then move, by 2.3 amu^½ Å in mass-weighted distance, and give 0.09 eV to phonons, so the emission peaks at 1.05 eV. Of that relaxation, 0.03 eV is the correction for the cell's size, mostly for the ions' polarisation beyond it. The motion and its forces are only those within the cell. They relax too little within the cell for the phonons' energy to be told from noise, but by a classical estimate the band is 0.16 eV wide at half its height at 300 K. As it came, that energy is 22 meV, for a Huang–Rhys factor of 4.3, which is only for information. The two states' parabolas cross 3.0 eV up, which is the classical barrier to capture without light. Any error in HSE06's gap passes into these energies. With so little relaxation the barrier can't be told from noise either. In our tests in GaN, this method's emission peaks were 0.15 to 0.9 eV too low.", "The spin isn't settled, since with three unpaired electrons the charge of +1 lies only about 0.05 eV higher than with one; and with two unpaired electrons the charge of 0 lies only about 0.03 eV higher than with none.", "These further numbers aren't settled. A state at a charge of +3 isn't counted, since a carrier is too loosely held for this method to be trusted on its energy. If it is counted, then by r²SCAN+rVV10's own states, at +4, +3, +2, +1, 0, −1 and −2, (+3/+1) lies 0.14 eV above the valence-band top. A carrier in a wide orbital is counted from its band edge there, and moves with it from r²SCAN to HSE06. The energy of so spread a hole depends on the cell. At its one k-point, the perfect crystal's highest filled level lies 0.09 eV below the valence-band top.", "These numbers aren't settled, and are only for information. With the Fermi level at the valence-band top, the formation energy came out at 5.30 eV at a charge of −2."], "on_the_method": {"known_error": "This sort of defect wasn't checked systematically, but donors' levels deeper than 0.1 eV were 0.4 eV from measured ones on average, and anion vacancies' 0.6 eV; formation energies were 0.5 eV off for Schottky and Frenkel pairs, nearly all in halides, and a like calculation of neutral oxygen vacancies was 0.8 eV off."}}, "run_times": {"this_property": ["Our DFT code, r²SCAN single point, 2 runs (9 atoms): 9 s (54 k-points) and 17 s (240 k-points) on 4 vCPUs (AMD EPYC).", "Our DFT code, r²SCAN single point with band energies, 4 runs (9 atoms, 54 k-points): from 10 s (bands at 15 k-points) to 17 s (bands at 103 k-points) on 4 vCPUs (AMD EPYC), summing to 50 s.", "Our DFT code, HSE06 single point with band energies (9 atoms, 120 k-points, bands at 8 k-points): 2.9 min on 16 vCPUs (Intel Xeon).", "Our DFT code, r²SCAN single point with band energies (9 atoms, 135 k-points, bands at 4 k-points): 14 s on 4 vCPUs (Intel Xeon).", "Our DFT code, r²SCAN DFPT Γ-point phonons, permittivity and Born charges with their ground state (9 atoms, 120 k-points, further k-points of its own for the field's response): 1.8 min on 16 vCPUs (Intel Xeon).", "pydefect, finite-size charge corrections, 28 runs: 2 to 5 s each on 4 vCPUs (Intel Xeon), summing to 92 s.", "Its runs, timed or not, include those on the perfect crystal, and any on an element, but not those behind its hull of competing phases."]}}